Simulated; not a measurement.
{"material": "amorphous C₆₂B₃₈ at 3.042 g/cm³", "family": "covalent amorphous films", "design": {"base": "B", "second": "C", "second_percent": 62, "third": null, "third_percent": 0, "fourth": null, "fourth_percent": 0, "packing": 100}, "nominal_atomic_percent": {"B": 38.0, "C": 62.0}, "method": "One cell of this glass, which learned potentials quenched from the melt and DFT then relaxed. One cell's values scatter about the glass's. Springs hindered gas molecules from forming while it was hot, and where there is Si they also hinder any O from bonding to C or H. The density is an input. So fast a quench leaves far more dangling bonds than a real film has, and the composition may really crystallise or unmix. VASP then calculated the cells in r²SCAN+rVV10 at one k-point, without spin. A cell counts as relaxed if no force is over 0.15 eV/Å. A learned potential proposes how the ions follow a strain or a field, and directions in which it slides are pinned. That can leave one cell's modulus a fifth too high. The moduli are Voigt's averages, an upper bound. Neighbours are counted within 0.4 Å of the sum of their covalent radii but not across four-membered rings, and their means are over the atoms other than hydrogen. The mean bond length averages each kind of bond's median, and leaves out bonds to hydrogen. The formation energy is from the elements' crystals and molecules, whose runs had their own cutoff and k-meshes, with no correction. The electrons' responses are plain r²SCAN's. The spectrum is of independent electrons on a finer mesh, with the empty bands raised by HSE06's shift. The index is at 633 nm, from ε∞ in a finite field, with that spectrum's dispersion. A defect's absorption can pull a cell's index below √ε∞.", "check_against_measurements": {"summary": "Against measurements on deposited films, at their measured densities, this method's mean error, and its root-mean-square error in a change, were: Young's modulus 15% high and 31% (9 cases, and 4 with no value); index 31% high and 76% (10 cases, and 7 with no value); dielectric constant κ 4% low and 23% (13 cases, and 1 with no value). Over amorphous materials of all sorts, they were 1% high and 2% for 50 bond lengths, and 1% high and 13% for 53 coordination numbers. The index did no better than predicting no change. No formation energy or thermal conductivity was compared.", "properties": {"Young's modulus": {"bar": "missed, with an error in a change of 31%, against a bar of 22% and 143% for predicting no change", "least_change_taken_as_resolved": "37%"}, "dielectric constant κ": {"bar": "missed, with an error in a change of 23%, against a bar of 15% and 40% for predicting no change", "least_change_taken_as_resolved": "27%"}, "mean bond length": {"bar": "missed, with an error in a change of 2.7% among films, against a bar of 2% and 22% for predicting no change", "least_change_taken_as_resolved": "4%"}, "mean coordination number": {"bar": "missed, with an error in a change of 13% (15% among films), against a bar of 10% and 69% for predicting no change", "least_change_taken_as_resolved": "17%"}}, "failed": {"refractive index": "an error in a change of 76%, against a bar of 3.5% and 18% for predicting no change"}}, "atoms_in_the_cell": {"B": 38, "C": 62}, "density_g_per_cm3": 3.042, "youngs_modulus_gpa": 591.966, "mean_coordination": 4.4, "mean_bond_length_angstrom": 1.607, "formation_energy_ev_per_atom": 0.501, "pressure_gpa": 25.443, "bulk_modulus_gpa": 368.108, "shear_modulus_gpa": 240.25, "failures": [], "structure_from_the_learned_potential": {"cubic_cell_side_angstrom": 8.576, "positions_angstrom": {"B": [[4.45, 0.393, 7.368], [1.251, 1.715, 3.022], [7.531, 5.966, 4.513], [1.978, 2.062, 5.276], [1.534, 6.497, 1.181], [1.796, 3.598, 6.795], [5.397, 2.888, 1.983], [1.546, 0.485, 1.716], [0.108, 6.226, 5.849], [1.514, 3.31, 2.364], [1.104, 4.37, 4.076], [1.475, 5.131, 0.013], [7.483, 5.532, 7.589], [4.002, 2.939, 6.487], [7.153, 7.565, 3.995], [4.65, 6.988, 4.159], [0.003, 6.661, 2.092], [0.182, 5.074, 1.371], [8.417, 0.579, 2.269], [0.531, 5.372, 7.172], [3.852, 7.478, 1.088], [6.143, 6.022, 2.397], [0.614, 2.017, 1.423], [4.801, 6.68, 8.182], [3.07, 6.863, 3.356], [3.918, 0.586, 0.394], [7.423, 7.311, 5.712], [3.4, 3.15, 0.39], [1.046, 7.421, 4.388], [7.149, 4.693, 0.631], [0.175, 7.674, 8.534], [3.281, 5.861, 4.934], [7.946, 1.141, 7.531], [5.786, 2.226, 8.143], [8.467, 4.29, 8.272], [5.516, 3.219, 5.024], [5.784, 0.328, 0.115], [3.923, 4.081, 3.52]], "C": [[6.27, 4.945, 6.861], [4.993, 3.12, 0.449], [5.512, 6.024, 6.22], [0.273, 4.14, 2.541], [7.37, 6.111, 1.328], [8.514, 3.246, 4.567], [5.32, 0.03, 6.126], [6.146, 7.472, 8.074], [5.292, 4.558, 4.254], [2.594, 4.245, 7.955], [8.541, 6.733, 3.548], [2.361, 8.099, 3.895], [3.954, 2.758, 2.669], [8.387, 0.852, 4.954], [5.709, 1.773, 4.474], [5.493, 0.182, 2.746], [7.662, 1.79, 1.373], [2.768, 3.316, 5.502], [5.577, 2.519, 6.607], [4.901, 0.02, 1.437], [7.624, 3.653, 3.294], [0.4, 8.097, 5.656], [4.623, 0.882, 3.978], [7.564, 1.473, 6.047], [2.789, 6.984, 5.912], [6.666, 4.884, 3.648], [5.84, 7.361, 3.187], [4.904, 5.301, 7.503], [4.435, 8.365, 4.942], [6.129, 7.42, 6.549], [3.345, 1.523, 7.11], [0.559, 5.772, 4.444], [0.696, 0.545, 7.893], [5.018, 5.16, 1.688], [0.324, 3.457, 7.031], [3.596, 1.495, 3.194], [6.835, 2.449, 2.461], [7.672, 0.444, 3.702], [2.46, 0.685, 2.972], [5.725, 4.208, 0.96], [0.56, 7.903, 1.457], [7.355, 6.801, 8.531], [1.508, 1.316, 0.334], [2.939, 6.391, 1.905], [6.992, 1.49, 0.087], [2.426, 0.848, 6.099], [3.01, 8.304, 5.251], [0.702, 1.966, 4.468], [6.09, 1.317, 5.831], [4.859, 5.719, 5.014], [3.593, 7.712, 8.066], [2.691, 4.398, 4.484], [3.625, 5.052, 1.912], [6.536, 1.29, 3.345], [2.973, 3.677, 1.877], [6.505, 3.625, 6.214], [1.354, 6.577, 8.044], [1.397, 0.004, 6.761], [2.879, 1.718, 8.543], [7.875, 3.084, 5.978], [2.313, 7.333, 7.258], [3.894, 4.283, 7.423]]}}, "structure_relaxed_by_dft": {"cubic_cell_side_angstrom": 8.576, "positions_angstrom": {"B": [[4.488, 0.36, 7.347], [1.239, 1.695, 3.007], [7.538, 5.954, 4.516], [1.997, 2.036, 5.261], [1.522, 6.497, 1.218], [1.784, 3.586, 6.774], [5.411, 2.922, 2.012], [1.522, 0.497, 1.718], [0.092, 6.1, 5.862], [1.515, 3.287, 2.345], [1.111, 4.344, 4.07], [1.51, 5.161, 0.034], [7.487, 5.554, 7.604], [4.017, 2.982, 6.507], [7.157, 7.557, 3.922], [4.653, 6.96, 4.175], [8.545, 6.684, 2.121], [0.222, 5.093, 1.364], [8.379, 0.571, 2.27], [0.533, 5.295, 7.173], [3.814, 7.504, 1.092], [6.168, 6.007, 2.424], [0.585, 2.07, 1.399], [4.819, 6.696, 8.148], [3.096, 6.908, 3.322], [3.919, 0.593, 0.296], [7.498, 7.304, 5.761], [3.374, 3.181, 0.377], [1.042, 7.454, 4.41], [7.159, 4.68, 0.678], [0.2, 7.659, 8.511], [3.283, 5.815, 4.999], [7.924, 1.169, 7.52], [5.838, 2.31, 8.131], [8.453, 4.285, 8.296], [5.349, 3.16, 5.066], [5.768, 0.371, 0.1], [3.998, 4.09, 3.506]], "C": [[6.286, 4.971, 6.882], [4.97, 3.148, 0.423], [5.522, 6.057, 6.264], [0.274, 4.109, 2.505], [7.362, 6.094, 1.345], [8.525, 3.243, 4.552], [5.335, 0.04, 6.115], [6.15, 7.492, 8.079], [5.351, 4.549, 4.325], [2.581, 4.258, 7.933], [0.011, 6.734, 3.575], [2.353, 8.102, 3.897], [3.939, 2.754, 2.627], [8.38, 0.86, 4.957], [5.665, 1.767, 4.473], [5.48, 0.217, 2.759], [7.646, 1.76, 1.389], [2.788, 3.279, 5.492], [5.588, 2.556, 6.591], [4.94, 8.564, 1.424], [7.62, 3.626, 3.284], [0.388, 8.141, 5.646], [4.608, 0.864, 3.955], [7.563, 1.51, 6.044], [2.782, 6.958, 5.899], [6.686, 4.874, 3.673], [5.818, 7.362, 3.195], [4.905, 5.327, 7.527], [4.447, 8.343, 4.945], [6.178, 7.43, 6.537], [3.348, 1.525, 7.113], [0.572, 5.727, 4.464], [0.664, 0.532, 7.89], [5.027, 5.143, 1.76], [0.317, 3.51, 7.007], [3.574, 1.486, 3.18], [6.827, 2.447, 2.481], [7.653, 0.435, 3.715], [2.475, 0.656, 2.94], [5.729, 4.19, 1.006], [0.58, 7.869, 1.452], [7.357, 6.806, 8.548], [1.485, 1.323, 0.336], [2.939, 6.39, 1.905], [6.974, 1.515, 0.076], [2.443, 0.833, 6.108], [3.026, 8.299, 5.248], [0.717, 1.945, 4.455], [6.093, 1.33, 5.822], [4.854, 5.716, 5.056], [3.574, 7.697, 8.055], [2.704, 4.384, 4.488], [3.636, 5.045, 1.988], [6.513, 1.295, 3.338], [2.962, 3.65, 1.842], [6.508, 3.674, 6.228], [1.333, 6.57, 8.012], [1.387, 0.018, 6.746], [2.848, 1.734, 8.526], [7.869, 3.1, 5.955], [2.302, 7.331, 7.237], [3.897, 4.31, 7.416]]}}, "run_times": ["melt and quenches on learned NEPs in LAMMPS, and an anneal on PET-MAD-S 1.6, 6 runs (100 atoms): 3,734 to 6,099 s each on 4 vCPUs (AMD EPYC, Intel Xeon).", "r²SCAN+rVV10 relaxation in VASP, 6 runs (100 atoms): 345 to 987 s each on 16 vCPUs (AMD EPYC, Intel Xeon).", "r²SCAN response to a field in VASP, 3 runs (100 atoms): 723 to 939 s each on 16 vCPUs (AMD EPYC, Intel Xeon).", "r²SCAN+rVV10 force constants in VASP (100 atoms): 527 s on 16 vCPUs (AMD EPYC).", "r²SCAN+rVV10 elastic constants in VASP, with no result, 2 runs: 282 to 390 s each on 16 vCPUs (AMD EPYC, Intel Xeon).", "HSE06 levels in VASP, 4 runs (100 atoms): 35 to 70 s each on 16 vCPUs (AMD EPYC, Intel Xeon).", "r²SCAN optical spectrum in VASP, 4 runs (100 atoms): 199 to 235 s each on 16 vCPUs (AMD EPYC).", "r²SCAN response to a field in VASP, with no result: 45 s on 16 vCPUs (AMD EPYC).", "r²SCAN+rVV10 elastic constants in VASP, 4 runs (100 atoms): 524 to 1,132 s each on 16 vCPUs (AMD EPYC, Intel Xeon).", "r²SCAN+rVV10 force constants in VASP, with no result, 2 runs: 260 to 300 s each on 16 vCPUs (AMD EPYC)."]}